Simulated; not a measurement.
{"formula": "YNiAl", "space_group": "P-62m", "property": "formation and cohesive energy", "units": {"formation energy": "eV per atom", "cohesive energy": "eV per atom"}, "notes": ["These energies are for 0 K, without zero-point motion, and without spin–orbit coupling unless their method names it.", "The starting structure is a calculated one from the Materials Project, with 9 atoms in the primitive cell.", "A method without structure_from relaxed the crystal itself. Its time sums all of its runs on this crystal, with any search of magnetic orders. A method with structure_from starts from that ground state, whose runs its time leaves out, and so does one with relaxed_again_from, which then relaxes the crystal by its own method. Runs on elements and free atoms, which many crystals share, are mostly left out too. Machines differ, so like runs' times can differ severalfold. K-points are counted before symmetry."], "notes_on_several_methods": [{"methods": ["B3LYP", "HSE06", "HSE06+D3", "HSEsol", "PBE0", "r²SCAN0", "r²SCANh"], "note": "Elemental Ni's magnetic order and energy are in doubt, since its d orbitals have several states. In our tests in HSE06, a ferromagnet of lower symmetry lay 0.05 eV per atom below the cubic one that was compared."}], "calculated": {"learned potentials": [{"method": "MACE-MPA-0 (a learned potential that was trained on PBE), at its own relaxed structure and not DFT's", "program": "UPET 0.3.1; MACE 0.3.16; ASE 3.30", "values": {"formation energy": -0.605}, "vCPU_hours": 0.64, "longest_run": "The learned potentials MACE-MPA-0, PET-MAD, PET-OMat and PET-OMATPES, relaxation in each (24 atoms): 45 s on 4 vCPUs (AMD EPYC)", "time_is_shared_with": ["PET-OMATPES", "PET-OMat"]}, {"method": "PET-OMat (a learned potential that was trained on PBE), at its own relaxed structure and not DFT's", "program": "UPET 0.3.1; MACE 0.3.16; ASE 3.30", "values": {"formation energy": -0.614}, "vCPU_hours": 0.64, "longest_run": "The learned potentials MACE-MPA-0, PET-MAD, PET-OMat and PET-OMATPES, relaxation in each (24 atoms): 45 s on 4 vCPUs (AMD EPYC)", "time_is_shared_with": ["PET-OMATPES", "MACE-MPA-0"]}, {"method": "PET-OMATPES (a learned potential that was trained on r²SCAN), at its own relaxed structure and not DFT's", "program": "UPET 0.3.1; MACE 0.3.16; ASE 3.30", "values": {"formation energy": -0.595}, "vCPU_hours": 0.64, "longest_run": "The learned potentials MACE-MPA-0, PET-MAD, PET-OMat and PET-OMATPES, relaxation in each (24 atoms): 45 s on 4 vCPUs (AMD EPYC)", "time_is_shared_with": ["PET-OMat", "MACE-MPA-0"]}], "the local density approximation": [{"method": "LDA", "program": "our DFT code", "notes": ["Its PAW files were made for PBE, and in tests two programs' LDA formation energies typically differed by 0.01 eV per atom, and by 0.02 in oxides."], "values": {"formation energy": -0.631}, "vCPU_hours": 0.26, "longest_run": "Our DFT code, LDA single point (18 atoms, 5×5×5 k-mesh, spin-polarised, light settings): 23 s on 4 vCPUs (AMD EPYC)"}], "GGAs": [{"method": "BLYP", "program": "our DFT code", "values": {"formation energy": -0.681}, "vCPU_hours": 0.28, "longest_run": "Our DFT code, BLYP single point (18 atoms, 5×5×5 k-mesh, spin-polarised, light settings): 23 s on 4 vCPUs (AMD EPYC)"}, {"method": "PBE", "program": "VASP 6.6.1", "values": {"formation energy": -0.611}}, {"method": "PBE", "program": "our DFT code", "values": {"formation energy": -0.606}, "vCPU_hours": 0.28, "longest_run": "Our DFT code, PBE single point (18 atoms, 5×5×5 k-mesh, spin-polarised, light settings): 25 s on 4 vCPUs (AMD EPYC)"}, {"method": "PBEsol", "program": "our DFT code", "values": {"formation energy": -0.605}, "vCPU_hours": 0.38, "longest_run": "Our DFT code, PBEsol single point (18 atoms, 180 k-points, spin-polarised, light settings): 44 s on 16 vCPUs (Intel Xeon)"}, {"method": "PBEsol", "program": "VASP 6.6.1", "values": {"formation energy": -0.609}}, {"method": "revPBE", "program": "our DFT code", "values": {"formation energy": -0.597}, "vCPU_hours": 0.33, "longest_run": "Our DFT code, revPBE single point (18 atoms, 5×5×5 k-mesh, spin-polarised, light settings): 26 s on 4 vCPUs (AMD EPYC)"}, {"method": "RPBE", "program": "our DFT code", "values": {"formation energy": -0.593}, "vCPU_hours": 0.33, "longest_run": "Our DFT code, RPBE single point (18 atoms, 162 k-points, spin-polarised, light settings): 28 s on 16 vCPUs (Intel Xeon)"}], "GGAs with dispersion forces": [{"method": "BEEF-vdW", "program": "VASP 6.6.1", "values": {"formation energy": -0.619}}, {"method": "optB86b-vdW", "program": "VASP 6.6.1", "values": {"formation energy": -0.634}}, {"method": "PBE+D3", "program": "our DFT code", "values": {"formation energy": -0.611}, "vCPU_hours": 0.33, "longest_run": "Our DFT code, PBE+D3 single point (18 atoms, 180 k-points, spin-polarised, light settings): 30 s on 16 vCPUs (Intel Xeon)"}, {"method": "rev-vdW-DF2", "program": "VASP 6.6.1", "values": {"formation energy": -0.641}}, {"method": "revPBE+D3", "program": "our DFT code", "values": {"formation energy": -0.597}, "vCPU_hours": 0.27, "longest_run": "Our DFT code, revPBE+D3 relaxation (9 atoms, 270 k-points, 15 steps): 34 s on 4 vCPUs (AMD EPYC)"}, {"method": "rVV10", "program": "VASP 6.6.1", "values": {"formation energy": -0.604}}, {"method": "vdW-DF-cx", "program": "VASP 6.6.1", "values": {"formation energy": -0.624}}, {"method": "vdW-DF2", "program": "VASP 6.6.1", "values": {"formation energy": -0.672}}, {"method": "vdW-DF3-opt2", "program": "VASP 6.6.1", "values": {"formation energy": -0.643}}, {"method": "BEEF-vdW, with its ensemble's spread", "program": "VASP 6.6.1", "relaxed_again_from": "r²SCAN", "uncertainty_of_the_calculation": {"formation energy": 0.09}, "values": {"formation energy": -0.618}}], "meta-GGAs": [{"method": "LAK", "program": "VASP 6.6.1", "values": {"formation energy": -0.516}, "notes_on_the_results": {"notes": ["Its formation energy is from hcp Y (space group P6_3/mmc, ferromagnetic in LAK, unlike the real metal), ferromagnetic fcc Ni (space group Fm-3m) and fcc Al (space group Fm-3m)."]}}, {"method": "MS2", "program": "VASP 6.6.1", "values": {"formation energy": -0.547}, "notes_on_the_results": {"notes": ["Its formation energy is from hcp Y (space group P6_3/mmc, ferromagnetic in MS2, unlike the real metal), ferromagnetic fcc Ni (space group Fm-3m) and fcc Al (space group Fm-3m)."]}}, {"method": "revTPSS", "program": "VASP 6.6.1", "notes": ["In our tests this functional took one or more elements, which it isn't run on, to energies that seem too low by over 0.1 eV per atom. A compound could do the same."], "values": {"formation energy": -0.563}}, {"method": "r²SCAN", "program": "our DFT code", "values": {"formation energy": -0.59, "cohesive energy": 4.71}, "vCPU_hours": 0.22, "longest_run": "Our DFT code, r²SCAN relaxation (9 atoms, 270 k-points, 5 steps): 37 s on 4 vCPUs (Intel Xeon Platinum 8175M)", "notes_on_the_results": {"notes": ["Its formation energy is from hcp Y (space group P6_3/mmc, ferromagnetic in r²SCAN, unlike the real metal; the moments lower it by about 40 meV per atom), ferromagnetic fcc Ni (space group Fm-3m) and fcc Al (space group Fm-3m)."]}}, {"method": "r²SCAN", "program": "VASP 6.6.1", "values": {"formation energy": -0.59, "cohesive energy": 4.71}, "notes_on_the_results": {"notes": ["Its formation energy is from hcp Y (space group P6_3/mmc, ferromagnetic in r²SCAN, unlike the real metal; the moments lower it by about 40 meV per atom), ferromagnetic fcc Ni (space group Fm-3m) and fcc Al (space group Fm-3m)."]}}, {"method": "r²SCAN", "program": "ABINIT 10.8.3", "values": {"formation energy": -0.601}, "notes_on_the_results": {"notes": ["Its formation energy is from hcp Y (space group P6_3/mmc, ferromagnetic in r²SCAN, unlike the real metal; the moments lower it by about 40 meV per atom), ferromagnetic fcc Ni (space group Fm-3m) and fcc Al (space group Fm-3m)."]}}, {"method": "r²SCAN+D3", "program": "our DFT code", "values": {"formation energy": -0.592}, "vCPU_hours": 0.18, "longest_run": "Our DFT code, r²SCAN+D3 relaxation (9 atoms, 270 k-points, 5 steps): 18 s on 4 vCPUs (AMD EPYC)", "notes_on_the_results": {"notes": ["Its formation energy is from hcp Y (space group P6_3/mmc, ferromagnetic in r²SCAN+D3, unlike the real metal; the moments lower it by about 40 meV per atom), ferromagnetic fcc Ni (space group Fm-3m) and fcc Al (space group Fm-3m)."]}}, {"method": "r²SCAN+D4", "program": "our DFT code", "values": {"formation energy": -0.584}, "vCPU_hours": 0.31, "longest_run": "Our DFT code, r²SCAN+D4 single point with band energies (9 atoms, 396 k-points, bands at 144 k-points): 36 s on 16 vCPUs (Intel Xeon)", "notes_on_the_results": {"notes": ["Its formation energy is from hcp Y (space group P6_3/mmc, ferromagnetic in r²SCAN+D4, unlike the real metal; the moments lower it by about 40 meV per atom), ferromagnetic fcc Ni (space group Fm-3m) and fcc Al (space group Fm-3m)."]}}, {"method": "r²SCAN+rVV10", "program": "our DFT code", "values": {"formation energy": -0.585, "cohesive energy": 4.92}, "vCPU_hours": 0.38, "longest_run": "Our DFT code, r²SCAN+rVV10 relaxation (9 atoms, 270 k-points, 5 steps): 27 s on 16 vCPUs (Intel Xeon)", "notes_on_the_results": {"notes": ["Its formation energy is from hcp Y (space group P6_3/mmc, ferromagnetic in r²SCAN+rVV10, unlike the real metal; the moments lower it by about 40 meV per atom), ferromagnetic fcc Ni (space group Fm-3m) and fcc Al (space group Fm-3m)."]}}], "hybrid functionals": [{"method": "B3LYP", "program": "our DFT code", "values": {"formation energy": -0.723}, "vCPU_hours": 3.7, "longest_run": "Our DFT code, B3LYP single point (9 atoms, 112 k-points, spin-polarised): 5.2 min on 16 vCPUs (Intel Xeon)", "notes_on_the_results": {"notes": ["Its formation energy is from hcp Y (space group P6_3/mmc, antiferromagnetic in the lowest state that our search found in B3LYP, unlike the real metal), ferromagnetic fcc Ni (space group Fm-3m) and fcc Al (space group Fm-3m)."]}}, {"method": "HSE06", "program": "our DFT code", "values": {"formation energy": -0.616}, "vCPU_hours": 4.2, "longest_run": "Our DFT code, HSE06 relaxation (9 atoms, 112 k-points, 5 steps): 9.2 min on 16 vCPUs (Intel Xeon)", "notes_on_the_results": {"notes": ["Its formation energy is from hcp Y (space group P6_3/mmc, ferromagnetic in the lowest state that our search found in HSE06, unlike the real metal; the moments lower it by about 50 meV per atom), fcc Ni (space group Fm-3m, antiferromagnetic in the lowest state that our search found in HSE06, unlike the real metal) and fcc Al (space group Fm-3m)."]}}, {"method": "HSE06+D3", "program": "our DFT code", "values": {"formation energy": -0.657}, "vCPU_hours": 3.7, "longest_run": "Our DFT code, HSE06+D3 relaxation (9 atoms, 112 k-points, 6 steps): 7.4 min on 16 vCPUs (Intel Xeon)", "notes_on_the_results": {"notes": ["Its formation energy is from hcp Y (space group P6_3/mmc, antiferromagnetic in the lowest state that our search found in HSE06+D3, unlike the real metal), ferromagnetic fcc Ni (space group Fm-3m) and fcc Al (space group Fm-3m)."]}}, {"method": "HSEsol", "program": "our DFT code", "values": {"formation energy": -0.64}, "vCPU_hours": 2.8, "longest_run": "Our DFT code, HSEsol relaxation (9 atoms, 112 k-points, 5 steps): 6.0 min on 16 vCPUs (Intel Xeon)", "notes_on_the_results": {"notes": ["Its formation energy is from hcp Y (space group P6_3/mmc, ferromagnetic in the lowest state that our search found in HSEsol, unlike the real metal), ferromagnetic fcc Ni (space group Fm-3m) and fcc Al (space group Fm-3m)."]}}, {"method": "PBE0", "program": "our DFT code", "values": {"formation energy": -0.619}, "vCPU_hours": 3.7, "longest_run": "Our DFT code, PBE0 single point (9 atoms, 112 k-points, spin-polarised): 4.2 min on 16 vCPUs (Intel Xeon)", "notes_on_the_results": {"notes": ["Its formation energy is from hcp Y (space group P6_3/mmc, ferromagnetic in the lowest state that our search found in PBE0, unlike the real metal), fcc Ni (space group Fm-3m, antiferromagnetic in the lowest state that our search found in PBE0, unlike the real metal) and fcc Al (space group Fm-3m)."]}}, {"method": "r²SCAN0", "program": "our DFT code", "values": {"formation energy": -0.547}, "vCPU_hours": 3.9, "longest_run": "Our DFT code, r²SCAN0 single point (9 atoms, 112 k-points, spin-polarised): 5.9 min on 16 vCPUs (Intel Xeon)", "notes_on_the_results": {"notes": ["Its formation energy is from hcp Y (space group P6_3/mmc, antiferromagnetic in the lowest state that our search found in r²SCAN0, unlike the real metal), fcc Ni (space group Fm-3m, antiferromagnetic in the lowest state that our search found in r²SCAN0, unlike the real metal) and fcc Al (space group Fm-3m)."]}}, {"method": "r²SCANh", "program": "our DFT code", "values": {"formation energy": -0.598}, "vCPU_hours": 11, "longest_run": "Our DFT code, r²SCANh relaxation (9 atoms, 112 k-points, spin-polarised, 8 steps): 16 min on 16 vCPUs (Intel Xeon)", "notes_on_the_results": {"notes": ["Its formation energy is from hcp Y (space group P6_3/mmc, ferromagnetic in the lowest state that our search found in r²SCANh, unlike the real metal; the moments lower it by about 75 meV per atom), ferromagnetic fcc Ni (space group Fm-3m) and fcc Al (space group Fm-3m)."]}}], "the RPA": [{"method": "RPA", "program": "VASP 6.6.1", "structure_from": "r²SCAN", "uncertainty_of_the_calculation": {"formation energy": 0.04, "cohesive energy": 0.23}, "notes": ["The RPA's orbitals, r²SCAN's and not PBEsol's, were chosen here partly because they matched measured energies and volumes slightly better, in tests that may have included this crystal."], "values": {"formation energy": -0.62, "cohesive energy": 4.54}}]}, "without_a_value": [{"methods": ["AM05 in VASP"], "why": "Our set-up doesn't run it."}, {"methods": ["optB88-vdW in VASP"], "why": "Our set-up doesn't run it."}, {"methods": ["PBE+U in our DFT code"], "why": "Our set-up doesn't run it: PBE+U's Hubbard U and elements' energies were fitted to oxides, and don't hold in an alloy."}, {"methods": ["SCAN in VASP"], "why": "Our set-up doesn't run it."}, {"methods": ["r²SCAN-L in VASP"], "why": "Our set-up doesn't run it."}, {"methods": ["OFR2 in VASP"], "why": "Our set-up doesn't run it."}, {"methods": ["AFQMC on cohesion, on r²SCAN in our DFT code"], "why": "Our set-up doesn't run it: This set-up of AFQMC has no energy for a free atom of Ni."}, {"methods": ["diffusion Monte Carlo on cohesion, on r²SCAN in our DFT code"], "why": "Our set-up doesn't run it: As it's set up here, diffusion Monte Carlo takes only an insulator without moments, and this crystal isn't one."}]}